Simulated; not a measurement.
{"material": "amorphous Sn₆₄W₂₀Al₁₆ oxide", "family": "amorphous oxide semiconductors", "design": {"base": "Sn", "second": "Al", "second_percent": 16, "third": "W", "third_percent": 20, "fourth": null, "fourth_percent": 0}, "nominal_atomic_percent": {"Al": 5.13, "O": 67.95, "Sn": 20.51, "W": 6.41}, "method": "One cell of this glass, which learned potentials quenched from the melt and DFT then relaxed. One cell's values scatter about the glass's. Springs kept the hot anions from pairing. So fast a quench leaves more disorder than a real glass has, and the composition may really crystallise or unmix. VASP then calculated the cells in r²SCAN+rVV10 at one k-point, without spin. A cell counts as relaxed if no force is over 0.15 eV/Å. A learned potential proposes how the ions follow a strain or a field, and directions in which it slides are pinned. That can leave one cell's modulus a fifth too high. The moduli are Voigt's averages, an upper bound. Neighbours are counted within 1.32 times the cation's usual distance to its three nearest anions, and their means are over the cations. The mean bond length averages each kind of bond's median. The formation energy is from the elements' crystals and molecules, whose runs had their own cutoff and k-meshes, with no correction. The electrons' responses are plain r²SCAN's. The spectrum is of independent electrons on a finer mesh, with the empty bands raised by HSE06's shift. Tauc's line is fitted where α is 30,000 to 200,000 per cm, and no gap is given where it ends well below the cells' lowest transitions. The index is at 633 nm, from ε∞ in a finite field, with that spectrum's dispersion.", "check_against_measurements": {"summary": "Against measurements on dense films and bulk glasses of oxides and oxynitrides, this method's mean error, and its root-mean-square error in a change, were: density 1% low and 5% (45 cases); Young's modulus 18% low and 21% (29 cases); index 1% high and 3% (34 cases); dielectric constant κ 3% low and 37% (76 cases); Tauc gap 13% low and 23% (31 cases, and 1 with no value). Over amorphous materials of all sorts, they were 1% high and 2% for 50 bond lengths, and 1% high and 13% for 53 coordination numbers. No formation energy or thermal conductivity was compared.", "properties": {"density": {"bar": "met", "least_change_taken_as_resolved": "12%"}, "Young's modulus": {"bar": "missed, with an error in a change of 21% (23% among films), against a bar of 11% and 64% for predicting no change", "least_change_taken_as_resolved": "26%"}, "refractive index": {"bar": "missed, with an error in a change of 4.1% among films, against a bar of 3.5% and 19% for predicting no change", "least_change_taken_as_resolved": "7%"}, "dielectric constant κ": {"bar": "missed, with an error in a change of 37% (45% among films), against a bar of 15% and 90% for predicting no change", "least_change_taken_as_resolved": "57%"}, "mean bond length": {"bar": "missed, with an error in a change of 2.7% among films, against a bar of 2% and 22% for predicting no change", "least_change_taken_as_resolved": "4%"}, "mean coordination number": {"bar": "missed, with an error in a change of 13% (15% among films), against a bar of 10% and 69% for predicting no change", "least_change_taken_as_resolved": "17%"}}}, "atoms_in_the_cell": {"Al": 4, "O": 67, "Sn": 20, "W": 7}, "density_g_per_cm3": 6.392, "youngs_modulus_gpa": 107.44, "mean_coordination": 5.645, "mean_bond_length_angstrom": 1.989, "formation_energy_ev_per_atom": -2.019, "bulk_modulus_gpa": 74.321, "shear_modulus_gpa": 42.667, "failures": [], "structure_from_the_learned_potential": {"cubic_cell_side_angstrom": 10.824, "positions_angstrom": {"Al": [[1.584, 5.502, 6.569], [3.975, 4.052, 8.731], [2.153, 4.473, 4.007], [4.685, 10.081, 8.863]], "O": [[8.413, 6.622, 1.752], [9.908, 1.866, 6.471], [8.426, 7.773, 8.12], [6.244, 10.384, 8.158], [5.47, 5.958, 4.49], [6.578, 3.693, 4.605], [10.178, 8.403, 4.523], [3.786, 3.532, 4.707], [5.436, 9.642, 0.771], [1.484, 10.194, 1.086], [4.387, 5.738, 9.546], [5.541, 7.514, 2.426], [10.149, 1.868, 1.563], [3.236, 4.764, 2.492], [10.301, 8.296, 10.65], [4.224, 0.472, 10.125], [9.433, 3.021, 9.096], [7.279, 4.719, 9.849], [4.625, 8.331, 9.282], [7.812, 0.727, 4.827], [5.719, 4.107, 7.719], [4.561, 2.618, 1.981], [0.844, 4.204, 0.794], [3.337, 7.659, 0.802], [6.113, 4.899, 1.599], [4.584, 3.228, 10.301], [10.139, 0.301, 10.148], [7.755, 6.837, 5.46], [3.639, 2.558, 7.716], [8.849, 9.714, 6.062], [9.623, 3.148, 4.151], [1.311, 2.738, 3.25], [4.904, 1.068, 5.649], [1.472, 3.867, 5.685], [8.151, 4.223, 6.732], [2.318, 4.019, 9.736], [6.558, 7.014, 0.021], [7.796, 8.885, 3.221], [1.9, 9.367, 5.593], [0.045, 0.493, 4.12], [3.551, 10.321, 7.595], [9.725, 5.52, 10.368], [2.097, 1.788, 0.792], [9.629, 10.293, 2.1], [2.053, 9.294, 9.681], [8.661, 0.011, 8.149], [10.742, 8.96, 7.714], [6.443, 9.389, 5.787], [7.02, 1.163, 1.68], [0.158, 7.622, 2.074], [0.086, 6.447, 5.956], [7.175, 1.771, 6.979], [8.573, 4.048, 1.465], [2.26, 8.287, 3.166], [5.451, 6.867, 7.029], [1.282, 0.774, 8.415], [8.077, 9.587, 0.041], [7.161, 1.791, 9.97], [0.528, 5.142, 3.328], [3.23, 5.223, 7.437], [2.311, 6.083, 4.886], [0.578, 5.055, 8.067], [2.118, 1.241, 5.714], [1.454, 6.582, 10.156], [2.765, 0.229, 3.266], [2.506, 7.53, 7.544], [4.644, 9.029, 4.327]], "Sn": [[9.163, 10.17, 4.093], [10.188, 1.371, 8.408], [5.563, 1.713, 0.419], [9.442, 7.721, 6.413], [2.17, 0.395, 10.22], [6.38, 7.868, 4.278], [6.491, 5.276, 6.148], [9.277, 9.189, 9.214], [2.989, 3.608, 0.807], [7.471, 3.239, 8.513], [0.96, 0.859, 2.31], [0.437, 2.272, 5.102], [9.092, 8.431, 1.49], [5.134, 4.221, 3.243], [1.816, 9.454, 7.641], [8.123, 2.659, 5.363], [10.363, 3.754, 2.288], [1.398, 8.221, 0.539], [8.621, 0.75, 0.615], [0.703, 7.023, 3.994]], "W": [[7.293, 10.66, 6.709], [7.581, 5.366, 0.665], [3.626, 2.163, 5.989], [0.543, 5.097, 9.862], [5.141, 7.953, 0.752], [4.102, 6.858, 8.191], [2.968, 9.532, 4.178]]}}, "structure_relaxed_by_dft": {"cubic_cell_side_angstrom": 10.794, "positions_angstrom": {"Al": [[1.587, 5.493, 6.558], [3.964, 4.025, 8.702], [2.167, 4.457, 3.997], [4.668, 10.052, 8.793]], "O": [[8.395, 6.595, 1.793], [9.901, 1.883, 6.474], [8.355, 7.733, 8.088], [6.25, 10.322, 8.143], [5.447, 5.939, 4.458], [6.579, 3.683, 4.58], [10.129, 8.364, 4.492], [3.79, 3.548, 4.686], [5.403, 9.667, 0.764], [1.478, 10.152, 1.09], [4.376, 5.711, 9.532], [5.524, 7.528, 2.41], [10.136, 1.863, 1.59], [3.231, 4.762, 2.468], [10.264, 8.274, 10.617], [4.182, 0.472, 10.041], [9.436, 3.047, 9.075], [7.242, 4.737, 9.798], [4.615, 8.315, 9.274], [7.83, 0.75, 4.814], [5.691, 4.077, 7.674], [4.561, 2.599, 1.981], [0.809, 4.181, 0.782], [3.329, 7.639, 0.795], [6.098, 4.896, 1.571], [4.576, 3.207, 10.267], [10.172, 0.336, 10.148], [7.728, 6.814, 5.43], [3.617, 2.529, 7.709], [8.846, 9.691, 6.06], [9.619, 3.158, 4.158], [1.332, 2.738, 3.247], [4.94, 1.105, 5.628], [1.503, 3.841, 5.688], [8.137, 4.233, 6.725], [2.293, 4.0, 9.697], [6.592, 7.04, 0.022], [7.762, 8.875, 3.216], [1.762, 9.343, 5.572], [0.056, 0.49, 4.117], [3.559, 10.22, 7.489], [9.647, 5.528, 10.356], [2.095, 1.785, 0.782], [9.621, 10.259, 2.096], [2.032, 9.252, 9.64], [8.656, 0.019, 8.153], [10.695, 8.881, 7.718], [6.439, 9.42, 5.712], [7.011, 1.161, 1.687], [0.15, 7.573, 2.059], [0.083, 6.422, 5.934], [7.168, 1.772, 6.971], [8.533, 4.018, 1.472], [2.218, 8.287, 3.154], [5.441, 6.855, 7.014], [1.289, 0.756, 8.359], [8.054, 9.581, 0.044], [7.151, 1.801, 9.946], [0.534, 5.125, 3.326], [3.228, 5.202, 7.423], [2.31, 6.07, 4.873], [0.56, 5.046, 8.037], [2.143, 1.212, 5.674], [1.429, 6.54, 10.122], [2.796, 0.223, 3.251], [2.483, 7.493, 7.511], [4.544, 8.882, 4.451]], "Sn": [[9.143, 10.141, 4.083], [10.171, 1.378, 8.403], [5.543, 1.672, 0.415], [9.41, 7.689, 6.396], [2.13, 0.38, 10.188], [6.346, 7.858, 4.264], [6.463, 5.265, 6.123], [9.222, 9.138, 9.186], [2.981, 3.603, 0.792], [7.449, 3.246, 8.498], [0.984, 0.856, 2.313], [0.459, 2.257, 5.098], [9.059, 8.404, 1.494], [5.138, 4.212, 3.215], [1.787, 9.418, 7.608], [8.119, 2.672, 5.358], [10.324, 3.75, 2.294], [1.387, 8.183, 0.541], [8.622, 0.755, 0.629], [0.703, 7.004, 3.978]], "W": [[7.293, 10.645, 6.695], [7.588, 5.367, 0.65], [3.633, 2.173, 5.97], [0.499, 5.058, 9.833], [5.135, 7.964, 0.722], [4.081, 6.839, 8.18], [2.917, 9.507, 4.213]]}}, "run_times": ["melt and quench on the learned potential PET-MAD-S 1.6 (with VASP's single points, to correct its pressure), 6 runs (98 to 102 atoms): 2,033 to 4,803 s each on 16 vCPUs (AMD EPYC, Intel Xeon).", "r²SCAN+rVV10 relaxation in VASP, 6 runs (98 to 102 atoms): 303 to 3,990 s each on 16 vCPUs (AMD EPYC, Intel Xeon).", "r²SCAN response to a field in VASP, 4 runs (98 to 102 atoms): 1,471 to 3,350 s each on 16 vCPUs (AMD EPYC, Intel Xeon).", "r²SCAN+rVV10 force constants in VASP, 4 runs (98 to 102 atoms): 682 to 744 s each on 16 vCPUs (AMD EPYC, Intel Xeon).", "r²SCAN+rVV10 elastic constants in VASP, 6 runs (98 to 102 atoms): 1,141 to 2,550 s each on 16 vCPUs (AMD EPYC, Intel Xeon).", "HSE06 levels in VASP, 4 runs (98 to 102 atoms): 161 to 425 s each on 16 vCPUs (AMD EPYC, Intel Xeon).", "r²SCAN optical spectrum in VASP, 4 runs (98 to 102 atoms): 1,279 to 2,205 s each on 16 vCPUs (AMD EPYC, Intel Xeon)."]}